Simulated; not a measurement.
{"formula": "SnGe3S4", "space_group": "Pm", "property": "lattice thermal conductivity", "of": {"temperature_K": 300}, "method": {"name": "the phonons' Boltzmann equation with three-phonon, four-phonon and isotope scattering, and wave-like tunnelling between branches, on forces from r²SCAN+rVV10", "program": "The DFT code, phono3py 4.13 and FourPhonon 1.3, with our own scripts for the force constants", "known_error": "In our test of r²SCAN+rVV10 near 300 K on 14 crystals of layers or chains, and none of molecules, it was typically a factor of 1.4 from the measured value, and mostly too high."}, "notes": ["Sn and Ge are ordered here on sites with like surroundings, over which a real sample may mix them at random. The conductivity is the ordered model's. Scattering by disorder is left out, so the disordered alloy's may be several times lower, above all where it mixes unlike masses.", "The conductivity is a mean over directions, for the perfect lattice as it is at 0 K, whether or not that survives to this temperature.", "The force constants were fitted to the forces in 178 randomly displaced supercells, with Born charges found by perturbation theory with r²SCAN.", "Across weak bonds the value is the least sure: in three layered crystals, other random supercells moved it by 11 to 24%, and the ratio of the best direction to the worst by up to 37%.", "The strongest bonds set the cubic forces' share, which says little of a loosely held atom.", "The carriers' medians are weighted by the heat that each mode carries, and that of the free path needn't be the product of the other two. These medians follow whichever modes still carry the heat, so more scattering can raise them.", "The carriers' speed along a direction is only its part that way, and the figures that name no direction are of the mean.", "Branches are counted from the lowest at each wavevector.", "The phonons' mesh has 1,275 wavevectors, and a listed mode's share of the heat is that of all its equivalent wavevectors together. The modes nearest Γ also stand for the longer waves that the mesh misses, so their shares, and those of the lowest frequencies, depend on the mesh.", "Tunnelling between branches is in the conductivity, and is left out of the shares of the heat and of the medians.", "An element's sites are numbered in the order in which the structure lists them.", "Wavevectors q are in the reciprocal axes of the conventional cell.", "The values leave out spin–orbit coupling.", "The remaining notes are on the crystal's structure and ground state.", "The gap in r²SCAN+rVV10 is typically 20 to 30% too narrow, by our tests."], "structure": {"cell": {"a": 4.435, "b": 3.693, "c": 10.702, "beta": 90.09}, "sites": [["Sn", "1a", 0, 0, 0], ["Ge", "1a", 0.2444, 0, 0.5053], ["Ge", "1b", 0.5161, 0.5, 0.2643], ["Ge", "1b", 0.7485, 0.5, 0.7528], ["S", "1a", 0.3933, 0, 0.7275], ["S", "1a", 0.8722, 0, 0.2419], ["S", "1b", 0.4016, 0.5, 0.0423], ["S", "1b", 0.8897, 0.5, 0.5353]], "relaxed_in": "r²SCAN+rVV10", "starting_structure": "a calculated one from the Open Quantum Materials Database"}, "values": {"conductivity_W_per_m_K": 3.6, "conductivity_by_axis_W_per_m_K": {"a": 2.5, "b": 7.0, "c": 1.4}, "isotopically_pure_conductivity_W_per_m_K": 3.8, "conductivity_in_100_nm_grains_W_per_m_K": 2.7, "conductivity_by_axis_within_one_100_nm_grain_W_per_m_K": {"a": 1.7, "b": 5.5, "c": 0.83}, "frequency_below_which_heat_is_carried_in_100_nm_grains_cm-1": {"50%": 64, "90%": 127}, "percent_of_heat_by_the_lowest_three_branches_in_100_nm_grains": 44, "lattice_thermal_diffusivity_mm2_per_s": 2.0, "isochoric_heat_capacity_MJ_per_m3_K": 1.77, "heat_carriers": {"median_free_path_nm": 22, "median_speed_km_per_s": 1.9, "median_lifetime_ps": 9.9, "percent_of_heat_capacity_that_carries_half_the_heat": 2.1}, "heat_carriers_along_the_best_direction": {"median_speed_km_per_s": 1.7, "median_lifetime_ps": 8.6, "percent_of_heat_capacity_that_carries_half_the_heat": 2.5}, "heat_carriers_along_the_worst_direction": {"median_speed_km_per_s": 1.6, "median_lifetime_ps": 31, "percent_of_heat_capacity_that_carries_half_the_heat": 0.15}, "frequency_below_which_heat_is_carried_cm-1": {"50%": 51, "90%": 117}, "percent_of_heat_by_frequency_cm-1": {"0 to 20": 13, "20 to 40": 27, "40 to 60": 16, "60 to 80": 17, "80 to 100": 11, "100 to 120": 6, "120 to 140": 4, "140 to 160": 0, "over 160": 5}, "percent_of_heat_by_branch": {"1": 17, "2": 19, "3": 18, "4": 6, "5": 8, "6": 12, "7 to 24": 19}, "modes_that_carry_the_most_heat": [{"branch": 3, "at": "q = (1/15, 0, 0)", "equivalent_wavevectors": 2, "frequency_cm-1": 16, "speed_km_per_s": 3.0, "lifetime_ps": 150, "percent_of_heat": 2.5}, {"branch": 3, "at": "q = (0, 1/17, 0)", "equivalent_wavevectors": 2, "frequency_cm-1": 27, "speed_km_per_s": 4.4, "lifetime_ps": 50, "percent_of_heat": 1.9}, {"branch": 3, "at": "q = (1/15, 1/17, 0)", "equivalent_wavevectors": 4, "frequency_cm-1": 34, "speed_km_per_s": 4.5, "lifetime_ps": 27, "percent_of_heat": 1.8}, {"branch": 2, "at": "q = (0, 1/17, 0)", "equivalent_wavevectors": 2, "frequency_cm-1": 14, "speed_km_per_s": 3.2, "lifetime_ps": 86, "percent_of_heat": 1.7}, {"branch": 3, "at": "q = (0, 1/17, 1/5)", "equivalent_wavevectors": 4, "frequency_cm-1": 33, "speed_km_per_s": 3.7, "lifetime_ps": 30, "percent_of_heat": 1.6}, {"branch": 3, "at": "q = (0, 0, 1/5)", "equivalent_wavevectors": 2, "frequency_cm-1": 21, "speed_km_per_s": 3.1, "lifetime_ps": 55, "percent_of_heat": 1.2}, {"branch": 2, "at": "q = (1/15, 0, 0)", "equivalent_wavevectors": 2, "frequency_cm-1": 15, "speed_km_per_s": 3.0, "lifetime_ps": 80, "percent_of_heat": 1.2}, {"branch": 3, "at": "q = (1/15, 1/17, −1/5)", "equivalent_wavevectors": 4, "frequency_cm-1": 38, "speed_km_per_s": 3.8, "lifetime_ps": 24, "percent_of_heat": 1.1}], "heat_capacity_weighted_anharmonic_linewidth_percent_of_frequency": 1.5, "cubic_forces_at_classical_thermal_displacements_percent_of_harmonic": 19, "four_phonon_percent_of_heat_carrying_phonons_scattering": 8, "tunnelling_percent_of_conductivity": 3}, "ground_state": {"method": "r²SCAN+rVV10", "program": "dft", "energy_above_hull_meV_per_atom": 27, "magnetic_order": "none"}, "notes_on_the_results": {"notes": ["The conductivity would be 9% higher without four-phonon scattering, and 5% lower in the relaxation-time approximation.", "Our own correction for the longest sound waves, which phono3py's mesh samples poorly, gives 9% of the conductivity.", "The grains' walls are taken to scatter every phonon. The conductivity in grains includes 0.12 W/(m K) of tunnelling, which was calculated again with the walls' scattering added to the modes' widths. The values by axis within one grain include tunnelling.", "Tunnelling isn't calculated again for the mean values without four-phonon scattering and with one isotope of each element, but is held at 0.12 W/(m K).", "By the fitted force constants, the lowest optical mode at Γ is 44 cm⁻¹, moving the atoms mostly along a, with 50% of its kinetic energy on Ge (21% on Ge1 and 18% on Ge3), 27% on Sn and 23% on S; and the lowest mode of the waves that double the cell, at q = (0, 0, 1/2), is 30 cm⁻¹, moving the atoms mostly along a, with 50% of its kinetic energy on Sn, 27% on Ge (22% on Ge2) and 23% on S (12% on S3). Under 40 cm⁻¹ the fit can be off by tens of cm⁻¹, and can hide a weak instability. A mode can be low because its atoms are heavy, so these shares needn't show which atom is held most loosely.", "A separate calculation of its harmonic spectrum, by frozen waves, found no imaginary mode at its own wavevectors."]}, "run_times": {"this_property": ["Drawing of randomly displaced supercells: 2 s on 4 vCPUs (AMD EPYC).", "r²SCAN+rVV10 single point, 128 runs: from 5 s (24 atoms, 16 k-points) to 15 s (40 atoms, 18 k-points) on 16 vCPUs (AMD EPYC), summing to 19 min.", "r²SCAN+rVV10 single point, 54 runs: from 17 s (24 atoms, 12 k-points) to 25 s (32 atoms, 2×2×2 k-mesh) on 4 vCPUs (AMD EPYC), summing to 18 min.", "r²SCAN DFPT permittivity and Born charges with their ground state (8 atoms, 120 k-points, 490-point k-mesh for the density and further k-points of its own for the field's response): 66 s on 16 vCPUs (AMD EPYC).", "phono3py and FourPhonon, phonon Boltzmann transport with three-phonon scattering and randomly sampled four-phonon processes, after a fit of force constants to given forces (8 atoms, 1,275 three-phonon q-points): 5.5 min on 16 vCPUs (Intel Xeon).", "Together these used 8.1 vCPU-hours."]}}